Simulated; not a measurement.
{"formula": "SiH2ClF", "space_group": "Cmc2_1", "property": "relaxed structure and formation energy", "method": {"name": "r²SCAN+rVV10", "program": "dft", "known_error": "On molecular and organic crystals with hydrogen in our tests, none with a Hubbard U, it put 14 formation energies 0.1 eV per atom below their measured enthalpies, and made volumes 5% too small, on average. Its competing phases and elements may have used any of our builds. Put on one zero, their energies agreed within 0.13 meV per atom in nine of ten, but about one magnetic run in fifty ended in another state."}, "notes": ["The hull is built from a list of measured and predicted phases of these elements, in the same method. Most of those were relaxed by a learned potential and then loosely by DFT, which in a few left the potential's cell as it was.", "The formation energy leaves out zero-point energy, which matters with so much hydrogen.", "The cohesive energy is relative to free atoms, and not to free molecules.", "Our list of phases has no other structure of this formula, so none was compared.", "In a crystal of molecules, the gap in r²SCAN+rVV10 was typically 35 to 45% narrower than by G₀W₀ in our tests."], "values": {"formation_energy_eV_per_atom": -1.22, "energy_above_hull_meV_per_atom": 18, "cohesive_energy_eV_per_atom": 3.56, "band_gap_eV": 5.81, "gap_is_direct": false, "least_direct_gap_eV": 6.14, "density_g_per_cm3": 1.77, "volume_Å3_per_atom": 15.9, "magnetic_order": "none", "dimensions_of_bonding": 0, "is_polar": true, "nearest_neighbours_Å": {"Si–H": 1.47, "Si–F": 1.6, "Si–Cl": 2.04}, "neighbours": {"Si": "2 H at 1.47 Å, 1 F at 1.60 Å and 1 Cl at 2.04 Å (F–Si–Cl 107°) [SiH₂FCl tetrahedron, angles 107 to 116°]", "H": "1 Si at 1.47 Å", "Cl": "1 Si at 2.04 Å", "F": "1 Si at 1.60 Å"}, "lowest_mixture_of_other_formulas": [{"formula": "SiH2Cl2", "space_group": "C2/c", "share_of_atoms": 0.5, "formation_energy_eV_per_atom": -0.77, "structure_is_from": "our own calculations"}, {"formula": "SiHF3", "space_group": "Cm", "share_of_atoms": 0.333, "formation_energy_eV_per_atom": -2.557, "structure_is_from": "our own calculations"}, {"formula": "H2", "space_group": "I4/mmm", "share_of_atoms": 0.133, "formation_energy_eV_per_atom": -0.004, "structure_is_from": "the Materials Project"}, {"formula": "Si", "share_of_atoms": 0.033}], "energy_above_that_mixture_meV_per_atom": 18}, "structure": {"cell": {"a": 6.855, "b": 10.158, "c": 4.568}, "sites": [["Si", "4a", 0, 0.1649, 0], ["H", "8b", 0.1815, 0.1059, 0.1095], ["Cl", "4a", 0, 0.3619, 0.0901], ["F", "4a", 0, 0.1505, 0.6506]], "relaxed_in": "r²SCAN+rVV10", "before_relaxation": {"source": "a calculated one, made by putting other elements into a structure from the Materials Project or the Crystallography Open Database and relaxing it with the learned potential PET-OMat", "space_group": "Cmc2_1", "cell": {"a": 7.436, "b": 11.002, "c": 5.039}, "sites": [["Si", "4a", 0, 0.1661, 0], ["H", "8b", 0.1684, 0.118, 0.1159], ["Cl", "4a", 0, 0.352, 0.0345], ["F", "4a", 0, 0.1332, 0.6858]]}}, "notes_on_the_results": {"notes": ["DFT reaches this structure both by itself and after a learned potential has taken the relaxation's first steps. No distortion of lower symmetry was looked for, except any that an order of spins or orbitals brings, so the crystal may be unstable against one.", "The strongest bonds, judged by their lengths, form separate SiH₂ClF groups, and the shortest contact between those is H–F at 2.80 Å. Between atoms other than H it is Si–F at 2.98 Å.", "The formation energy is relative to diamond Si, H₂ molecules, Cl₂ molecules and F₂ molecules.", "No moments survive from a start with parallel spins.", "The band gap is indirect, from the zone-boundary point k = (0, 1, 0) to a point near k = (0, 1, 0.45). The least direct gap lies at a point near k = (0, 1, 0.4). Here k is in the reciprocal axes of the conventional cell."]}, "run_times": {"relaxation_and_ground_state": ["r²SCAN+rVV10 single point, 2 runs (10 atoms, spin-polarised): 13 s (75 k-points) and 16 s (54 k-points) on 4 vCPUs (Intel Xeon).", "r²SCAN+rVV10 relaxation, 3 runs (10 atoms): from 14 s (48 k-points, 7 steps) to 24 s (75 k-points, 10 steps) on 4 vCPUs (Intel Xeon), summing to 53 s.", "r²SCAN+rVV10 relaxation (10 atoms, 252 k-points, 2 steps): 8 s on 16 vCPUs (Intel Xeon).", "r²SCAN+rVV10 single point with band energies (10 atoms, 75 k-points, bands at 87 k-points): 4 s on 16 vCPUs (AMD EPYC).", "r²SCAN+rVV10 single point with band energies, 2 runs (10 atoms, 75 k-points): 12 s (bands at 7 k-points) and 13 s (bands at 16 k-points) on 4 vCPUs (Intel Xeon).", "Together these used 10 vCPU-minutes."]}}